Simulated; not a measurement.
{"formula": "Ca9Ge3N2", "space_group": "P-3m1", "property": "surface energy and work function", "of": {"face": "(0 0 0 1)", "termination": "Ge, with 3 Ca at 0.14 Å beneath it as cut"}, "method": {"name": "r²SCAN on a slab", "program": "dft", "known_error": "In our r²SCAN tests on four faces of Fe and Ni, work functions were 0.25 to 1.0 eV too low, and Fe's mean surface energy matched measurement; other magnets' are untested."}, "notes": ["The slab was started in the crystal's magnetic order, and no other was tried at the face.", "The surface stress is rough: in our test on one face of a metal, it went from 0.8 to 1.9 N/m with the mesh and the thickness.", "The cut breaks 15.0 Ca–Ge (3.38 Å) bonds per nm², for the two new faces together.", "The slab is bare and stoichiometric. A learned potential (PET-OMat) chose its cut and starting positions, from which r²SCAN relaxed it, with its middle held. A reconstruction may have been missed, and no other thickness was tried.", "The remaining notes are on the crystal's structure and ground state.", "r²SCAN can give a metal moments that are too large, or that the real one lacks, and can choose the wrong order."], "structure": {"cell": {"a": 6.795, "c": 8.347}, "sites": [["Ca", "3e", 0.5, 0, 0], ["Ca", "6i", 0.1733, 0.8267, 0.3235], ["Ge", "1a", 0, 0, 0], ["Ge", "2d", "1/3", "2/3", 0.66], ["N", "2d", "1/3", "2/3", 0.168]], "relaxed_in": "r²SCAN", "starting_structure": "a calculated one from the Alexandria database", "slab": {"atoms": 28, "thickness_A": 16.7, "surface_cell": {"a": 6.79, "b": 6.79, "gamma": 120.0}}}, "values": {"surface_energy_J_per_m2": 0.67, "work_function_eV": 3.58, "tensile_surface_stress_averaged_over_directions_N_per_m": 0.4, "outer_atoms_move_out_from_slab_middle_A": {"Ge": -0.18}}, "ground_state": {"method": "r²SCAN", "program": "dft", "energy_above_hull_meV_per_atom": 1, "magnetic_order": "ferromagnetic"}, "run_times": {"this_property": ["The learned potential PET-OMat, first guess at the structure, which DFT may not use (14 atoms): 7 s on 4 vCPUs (Intel Xeon).", "The learned potential PET-OMat, screening and relaxations of candidate slabs, 4 runs (at most 96 atoms): from 48 s (1 face) to 5.3 min (12 faces) on 16 vCPUs, summing to 8.6 min.", "r²SCAN relaxation in a fixed cell, 4 runs (spin-polarised, cell with vacuum, 5 steps): from 97 s (28 atoms, 36 k-points) to 11 min (42 atoms, 36 k-points) on 16 vCPUs (Intel Xeon), summing to 21 min.", "r²SCAN single point, 8 runs (spin-polarised): from 24 s (14 atoms, 8×8×8 k-mesh) to 8.7 min (28 atoms, 384 k-points) on 16 vCPUs, summing to 36 min.", "Together these used 17 vCPU-hours.", "These runs were for 4 cuts of its faces together."]}}